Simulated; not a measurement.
{"formula": "KNbO3", "space_group": "R3m", "property": "Seebeck coefficient against doping and temperature", "of": {"carriers": "electrons"}, "method": {"name": "Boltzmann equation at a constant relaxation time, on r²SCAN's bands with spin–orbit coupling", "program": "The DFT code and BoltzTraP2 26.3.1", "known_error": "In our only tests with gaps over 1 eV in r²SCAN, on three oxides and TiCoSb, whose gaps reach 2.2 eV, it fell short of all 14 measured coefficients, typically by a third."}, "notes": ["BoltzTraP2 interpolated the bands from 324 k-points that symmetry leaves distinct, and misses further points near the edges by about 2 meV.", "Each mass is that of one parabolic band with as many electrons and the same conductivity or Seebeck coefficient.", "The values without an axis are for grains of all orientations side by side.", "While one sign of carrier conducts, the coefficient depends on how the relaxation time changes with energy, and not on its length. The second set of values has scattering in proportion to the density of states, which in doped crystals missed measurements by more, nearly always falling short, and sometimes had the wrong sign.", "Doping only moves the Fermi level in the static crystal's bands, which is crude at 10²¹ per cm³. Phonon drag and polarons are left out, and whether the crystal can be so doped or so heated isn't calculated.", "The remaining notes are on the crystal's structure and ground state.", "The gap in r²SCAN is typically 20 to 30% too narrow, by our tests."], "values": {"net_doping_per_cm3": [1e+18, 1e+19, 1e+20, 1e+21], "seebeck_coefficient_microvolt_per_K": {"300 K": [-587, -391, -209, -91], "600 K": [-711, -513, -320, -152], "900 K": [-773, -575, -378, -193]}, "seebeck_coefficient_with_scattering_by_density_of_states_microvolt_per_K": {"300 K": [-514, -318, -140, -43], "600 K": [-624, -426, -237, -102], "900 K": [-699, -501, -308, -149]}, "seebeck_coefficient_by_axis_microvolt_per_K": {"a": {"300 K": [-596, -399, -214, -91], "600 K": [-715, -517, -323, -153], "900 K": [-775, -577, -380, -194]}, "c": {"300 K": [-575, -379, -200, -90], "600 K": [-705, -507, -315, -151], "900 K": [-769, -571, -375, -190]}}, "conductivity_over_relaxation_time_1e18_per_ohm_m_s": {"300 K": [0.024, 0.24, 2.4, 26], "600 K": [0.025, 0.25, 2.5, 26], "900 K": [0.026, 0.26, 2.6, 26]}, "conductivity_over_relaxation_time_by_axis_1e18_per_ohm_m_s": {"a": {"300 K": [0.021, 0.21, 2.2, 24], "600 K": [0.023, 0.23, 2.3, 24], "900 K": [0.024, 0.24, 2.4, 25]}, "c": {"300 K": [0.029, 0.29, 2.9, 29], "600 K": [0.029, 0.29, 2.9, 29], "900 K": [0.029, 0.29, 2.9, 29]}}, "fermi_level_above_the_conduction_band_bottom_eV": {"300 K": [-0.11, -0.05, 0.03, 0.16], "600 K": [-0.28, -0.16, -0.03, 0.14], "900 K": [-0.47, -0.29, -0.11, 0.11]}, "conductivity_mass_in_electron_masses": {"300 K": [1.2, 1.2, 1.2, 1.1], "600 K": [1.1, 1.1, 1.1, 1.1], "900 K": [1.1, 1.1, 1.1, 1.1]}, "seebeck_mass_in_electron_masses": {"300 K": [2.1, 2.1, 2.2, 3.2], "600 K": [2.7, 2.7, 2.8, 3.1], "900 K": [2.9, 2.9, 2.9, 3.0]}, "highest_power_factor_over_relaxation_time_1e10_W_per_m_K2_s": {"300 K": 21, "600 K": 60, "900 K": 96}, "doping_at_that_power_factor_per_cm3": {"300 K": 1e+21, "600 K": 1e+21, "900 K": 1e+21}, "seebeck_coefficient_at_that_power_factor_microvolt_per_K": {"300 K": -91, "600 K": -152, "900 K": -193}, "with_a_coefficient_of_at_least_100_microvolt_per_K": {"highest_power_factor_over_relaxation_time_1e10_W_per_m_K2_s": {"300 K": 20}, "doping_at_that_power_factor_per_cm3": {"300 K": 8e+20}, "seebeck_coefficient_at_that_power_factor_microvolt_per_K": {"300 K": -100}}, "gap_of_these_bands_eV": 2.71}, "structure": {"cell": {"a": 5.68, "c": 6.985}, "sites": [["K", "3a", 0, 0, 0], ["Nb", "3a", 0, 0, 0.4877], ["O", "9b", 0.1656, 0.8344, 0.3499]], "relaxed_in": "r²SCAN", "starting_structure": "a calculated one from the Materials Project"}, "ground_state": {"method": "r²SCAN", "program": "dft", "energy_above_hull_meV_per_atom": 0, "magnetic_order": "none"}, "notes_on_the_results": {"notes": ["The bands have a gap of 2.71 eV, against a gap of 2.74 eV without spin–orbit coupling.", "Within 0.3 eV of their bottom, the conduction bands have minima at Γ (one valley), at Γ (one valley, 0.04 eV higher) and at Γ (one valley, 0.28 eV higher).", "The highest power factor is sought among the dopings of 10¹⁷ to 10²¹ per cm³ that give the coefficient the carriers' own sign, and leave the Fermi level within 0.5 eV of the gap. At 300, 600 and 900 K it is still rising at one of those limits. At 300 K its coefficient is under 100 μV/K in size, so the carriers' own conduction of heat would leave a poor thermoelectric."]}, "run_times": {"this_property": ["r²SCAN+SOC single point with band energies, 2 runs (5 atoms, 128 k-points): 4 s (bands at 3 k-points) and 7 s (bands at 85 k-points) on 4 vCPUs (AMD EPYC).", "r²SCAN+SOC single point with band energies (5 atoms, 128 k-points, bands at 276 k-points): 7 s on 16 vCPUs (AMD EPYC).", "BoltzTraP2, band interpolation and Boltzmann transport (5 atoms, 12 bands, 324 irreducible k-points): 11 s on 4 vCPUs (Intel Xeon).", "BoltzTraP2, band interpolation and search for valleys (5 atoms, 12 bands, 324 irreducible k-points): 7 s on 4 vCPUs (Intel Xeon).", "Together these used 3.8 vCPU-minutes."]}}